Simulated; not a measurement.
{"formula": "ScMg", "space_group": "P4/nmm", "property": "magnetic moments under pressure", "method": {"name": "r²SCAN, from cells of slightly less and more volume with the shape and atoms relaxed, at 0 K", "program": "dft", "known_error": "In our tests of r²SCAN on three strongly magnetic metals, the net moment's fall with pressure was within 12% of the measured one in two of them, but three times too small in YFe₂, and in 29 crystals whose d ln m/d ln V was 1 or more, another meta-GGA found no magnetic order in half, and typically differed by a factor of two in the rest."}, "caution": "Some of these results are doubtful; see the notes after them.", "structure": {"origin_choice": 2, "cell": {"a": 3.256, "c": 8.949}, "sites": [["Sc", "2c", 0.25, 0.25, 0.1261], ["Mg", "2c", 0.25, 0.25, 0.6185]], "relaxed_in": "r²SCAN", "starting_structure": "a calculated one from the Alexandria database"}, "values": {"log_moment_slope_with_log_volume": null, "hydrostatic_bulk_modulus_GPa": 48.0}, "ground_state": {"method": "r²SCAN", "program": "dft", "energy_above_hull_meV_per_atom": 0, "magnetic_order": "ferromagnetic", "kind_of_order_is_decided_in_this_method": false}, "notes_on_the_results": {"notes": ["With 2% less and more volume (steps of 0.02 in ln V), and the shape and atoms relaxed, in the same magnetic order, the pressure changes by +1.00 and −0.92 GPa, which is a bulk modulus of 48.0 GPa. Each 1% of volume changes a by 0.32% and c by 0.35%.", "The integral of the spin density's size, which is 0.25 μB per atom, changes by +0.09% when squeezed and by −0.16% when stretched, but some spins turn over, so no slope is given.", "The remaining notes are on the crystal's structure and ground state.", "The magnetic order is undecided, since the lowest states are too close to rank with confidence. DFT often gives a metal weak moments that the real one lacks, so this one's may not be real."]}, "run_times": {"this_property": ["r²SCAN relaxation in a fixed cell, 5 runs (4 atoms, 2,250 k-points, spin-polarised): from 8 s (1 step) to 42 s (4 steps) on 16 vCPUs, summing to 2.1 min."]}}